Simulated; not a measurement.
{"formula": "TiCo6P4", "space_group": "P-6m2", "property": "magnetocrystalline anisotropy and orbital moments", "method": {"name": "r²SCAN with spin–orbit coupling, in the projected form, by second variation, summed by tetrahedra, without the spins' canting", "program": "dft", "known_error": "On 20 ferromagnetic metals in our tests, given their measured structures and orders, it had the measured easy direction for 16 and the anisotropy constant within a factor of two for 10, but another order can reverse its sign. r²SCAN has no unique form for spins that can tilt. On 60 random magnets with small cells, in the DFT code but with smearing, older PAW data and coarser k-meshes, the spin–orbit part in its multicollinear form, which we trust less, differed from the projected form's by a median of 21%, and had the other sign for 6."}, "notes": ["The anisotropy is for 0 K, and includes the dipolar energy. We haven't tested the orbital moments against measurements.", "An element's sites are numbered as they come in the structure.", "The remaining notes are on the crystal's structure and ground state.", "r²SCAN puts the magnetic metals Cr, Fe and Co too low in energy beside many of their compounds, so one that has been made can seem unstable, most of all where that element is among its competing phases.", "r²SCAN can give a metal moments that are too large, or that the real one lacks, and can choose the wrong order."], "values": {"anisotropy_constant_MJ_per_m3": -0.18, "anisotropy_energy_meV_per_magnetic_atom": -0.02, "easy_plane_at_right_angles_to": "c", "direction_is_clear_of_the_k_point_error": true, "field_that_turns_it_out_of_the_plane_T": 1.2, "spin_magnetisation_T": 0.38, "orbital_moments_μB": {"spins along c": {"Ti": 0.006, "Co1": 0.017, "Co2": 0.009}, "spins along a": {"Ti": 0.009, "Co1": 0.004, "Co2": 0.018}}}, "structure": {"cell": {"a": 6.446, "c": 3.387}, "sites": [["Ti", "1a", 0, 0, 0], ["Co", "3j", 0.534, 0.466, 0], ["Co", "3k", 0.1986, 0.8014, 0.5], ["P", "1c", "1/3", "2/3", 0], ["P", "3k", 0.8154, 0.1846, 0.5]], "relaxed_in": "r²SCAN", "starting_structure": "a calculated one, made by putting other elements into a structure from the Materials Project or the Crystallography Open Database and relaxing it with the learned potential PET-OMat"}, "ground_state": {"method": "r²SCAN", "program": "dft", "energy_above_hull_meV_per_atom": 32, "magnetic_order": "ferromagnetic"}, "notes_on_the_results": {"notes": ["Spin–orbit coupling is added to the collinear state by second variation. In r²SCAN the spin moments within atomic spheres are Ti 0.59, Co1 0.54, Co2 0.72, P2 −0.04 μB. The magnetic atoms are taken to be those of Ti, Co1 and Co2.", "The spins lie in the plane at right angles to c. Along c they cost 0.0199 meV per magnetic atom more, so K = −0.183 MJ/m³, to within about 0.022 from the k-points and how they are summed.", "In meV per magnetic atom, the energy along a less that along c is made of −0.0236 from spin–orbit coupling in second variation with smearing, +0.0039 from removing the smearing and −0.0003 from the dipolar fields between the atoms (without a sample's shape). Half the change in each element's spin–orbit energy is Ti +0.0028, Co −0.0243, P −0.0013. That splits what two elements cause together equally between them, and would add up to the first part if second order were exact.", "Orbital moments are means over a site's atoms, projected on orthogonalised (Löwdin) atomic orbitals, in second variation, and positive where parallel to the atom's spin.", "As a magnet it has no easy axis, and so no magnetic hardness.", "The dipolar part is summed over the spin density of the run without spin–orbit coupling. It leaves out each atom's field on itself, taking an atom to be all the points that lie nearest to it. With touching spheres as the atoms, it would be −0.0002 meV per magnetic atom, in place of −0.0003.", "In its projected form, r²SCAN sees the spin density only along the direction that is being tested, so a tilt of the spins away from that direction has no exchange field. Symmetry lets the spins cant when they lie along some of these directions. The projected form leaves out the energy of that canting, which can exceed the whole anisotropy, and reverse its sign.", "The finest k-mesh has 3,168 points. The directions' energies are summed on it by tetrahedra, which have no smearing but converge more slowly with the k-mesh. The density, the spin and orbital moments and the elements' shares have a Gaussian smearing of 0.1 eV. The PAW data and the cutoff, of 561 eV, are the defaults of the DFT code."]}, "run_times": {"this_property": ["r²SCAN single point (11 atoms, 396 k-points, spin-polarised): 25 s on 4 vCPUs (Intel Xeon).", "NumPy and SciPy, dipolar sum over the spin density: 6 s on 4 vCPUs (Intel Xeon).", "r²SCAN single point with force-theorem magnetic anisotropy, continued from the converged state (11 atoms, 396 k-points, 3,168-point k-mesh for the non-self-consistent bands, spin-polarised): 3.6 min on 4 vCPUs (Intel Xeon).", "Together these used 17 vCPU-minutes."]}}